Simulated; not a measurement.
{"formula": "C4H6CoO6", "space_group": "P2_1/c", "property": "dielectric response", "method": {"name": "r²SCAN+U+rVV10 (U = 2.3 eV on Co) finite displacements for the vibrations and the Born charges, by forces and Berry phases, and HSE06 perturbation theory for the electronic permittivity, at 0 K, in its magnetic order", "program": "dft", "known_error": "In our tests of this method on magnetic insulators in which HSE06 gave a value, most of them with a U, the electronic permittivity was typically 5% from the measured one (12 crystals, whose mean errors reached 10%), and the static one typically 7% (15, many measured at room temperature, whose mean errors reached 21%), but no tested crystal was molecular or hydrogen-bonded or was made of layers or chains."}, "notes": ["Perturbation theory here doesn't take r²SCAN with spin, so the electronic permittivity is HSE06's, on the same structure.", "Harmonic stretches of bonds to H lie several per cent above the real ones.", "Any group that turns in the real crystal, and would add to the static permittivity, is held here in one orientation.", "The indices and the reflectance, at normal incidence, hold well below the gap and above the vibrations, and the polarisability is by Clausius and Mossotti's relation. A single permittivity is a mean over directions, and the single index and the reflectance follow from the mean electronic permittivity. The principal indices are listed lowest first, and the birefringence is their spread.", "Tensors have x along a and y in the plane of a and b, and a Born tensor is that of the atom at its site's listed position, with a row for each direction of the field. An element's sites are numbered in the structure's order.", "The listed frequencies are harmonic, at Γ and transverse, with each degenerate set given once. Stability away from Γ wasn't calculated.", "The remaining notes are on the crystal's structure and ground state.", "In our tests on oxides, the gap in r²SCAN with a U missed measured ones by 0.5 eV on average, and was about as often too wide as too narrow.", "r²SCAN+U+rVV10 can choose the wrong magnetic order, or give one to a crystal that really has none."], "caution": "The crystal's structure or ground state is in some doubt; see the notes after the results.", "values": {"static_permittivity": 4.24, "electronic_permittivity": 2.59, "ionic_permittivity": 1.65, "refractive_index": 1.61, "principal_refractive_indices": [1.58, 1.589, 1.657], "birefringence": 0.077, "reflectance_below_the_gap": 0.055, "electronic_polarisability_Å3_per_formula_unit": 12.2, "static_permittivity_tensor": [[3.77, 0, -0.36], [0, 4.31, 0], [-0.36, 0, 4.65]], "electronic_permittivity_tensor": [[2.5, 0, 0.02], [0, 2.53, 0], [0.02, 0, 2.74]], "born_charges_e": [{"site": "Co", "mean": 2.22, "tensor": [[1.7, 0.22, -0.51], [-0.22, 2.57, -0.1], [-0.44, -0.25, 2.38]]}, {"site": "H1", "mean": 0.02, "tensor": [[0.11, -0.01, -0.04], [-0.04, -0.07, 0.04], [0, -0.04, 0.02]]}, {"site": "H2", "mean": 0.13, "tensor": [[0.27, 0.03, -0.03], [0.05, 0.11, -0.06], [0.05, -0.06, 0.01]]}, {"site": "H3", "mean": 0.73, "tensor": [[1.12, -0.29, 0.46], [-0.15, 0.39, -0.03], [0.71, -0.18, 0.69]]}, {"site": "C1", "mean": 1.68, "tensor": [[1.32, 0.69, 0.07], [0.85, 1.43, -0.96], [-0.13, -1.21, 2.28]]}, {"site": "C2", "mean": 0.36, "tensor": [[-0.24, 0.22, -0.05], [0.15, 0.54, 0.41], [-0.16, 0.44, 0.79]]}, {"site": "O1", "mean": -1.51, "tensor": [[-1.1, -0.32, 0.03], [-0.23, -1.15, 0.84], [-0.27, 0.6, -2.29]]}, {"site": "O2", "mean": -1.39, "tensor": [[-1.28, 0.41, 0.14], [0.6, -1.51, -0.54], [0.48, -0.84, -1.39]]}, {"site": "O3", "mean": -1.13, "tensor": [[-1.05, 0.01, -0.32], [-0.06, -1.03, 0.3], [-0.45, 0.43, -1.31]]}], "infrared_active_frequencies_cm-1": [89, 119, 123, 133, 144, 159, 181, 200, 206, 218, 218, 231, 242, 302, 311, 364, 365, 433, 449, 537, 557, 565, 567, 705, 741, 817, 842, 951, 953, 1018, 1019, 1061, 1073, 1260, 1271, 1307, 1311, 1396, 1413, 1435, 1435, 1476, 1488, 1581, 1588, 3022, 3022, 3082, 3082, 3163, 3189], "permittivity_that_each_adds": [0.0, 0.02, 0.0, 0.09, 0.15, 0.16, 0.0, 0.1, 0.01, 0.08, 0.06, 0.22, 0.02, 0.06, 0.05, 0.07, 0.01, 0.02, 0.07, 0.01, 0.03, 0.02, 0.01, 0.06, 0.0, 0.03, 0.01, 0.0, 0.0, 0.0, 0.0, 0.03, 0.01, 0.0, 0.0, 0.03, 0.01, 0.01, 0.01, 0.0, 0.02, 0.01, 0.0, 0.04, 0.07, 0.0, 0.0, 0.0, 0.0, 0.05, 0.0], "other_optical_frequencies_cm-1": [99, 101, 119, 137, 147, 165, 183, 189, 205, 216, 220, 246, 294, 297, 410, 455, 535, 552, 565, 571, 708, 732, 842, 855, 951, 958, 1019, 1023, 1056, 1066, 1258, 1261, 1312, 1330, 1407, 1408, 1429, 1439, 1479, 1484, 1552, 1659, 3024, 3025, 3082, 3083, 3150, 3172], "highest_polar_longitudinal_frequency_cm-1": 3260}, "structure": {"cell": {"a": 5.045, "b": 6.822, "c": 9.13, "beta": 109.6}, "sites": [["Co", "2a", 0, 0, 0], ["H", "4e", 0.2199, -0.0061, 0.4122], ["H", "4e", 0.3447, 0.1882, 0.3231], ["H", "4e", 0.473, 0.2032, 0.0675], ["C", "4e", 0.0966, 0.6957, 0.2144], ["C", "4e", 0.203, 0.1512, 0.3871], ["O", "4e", 0.1959, 0.6125, 0.3453], ["O", "4e", 0.2386, 0.6855, 0.6655], ["O", "4e", 0.2709, 0.2401, 0.0282]], "relaxed_in": "r²SCAN+U+rVV10 (U = 2.3 eV on Co)", "starting_structure": "a measured one from the Crystallography Open Database"}, "ground_state": {"method": "r²SCAN+U+rVV10", "program": "dft", "energy_above_hull_meV_per_atom": 152, "magnetic_order": "antiferromagnetic"}, "notes_on_the_results": {"notes": ["Light that passes straight through the layers has indices of 1.589 and 1.643, which differ by 0.054.", "For a field straight across the layers the static permittivity is 3.65. Of the 1.65 that the ions add to the mean permittivity, 0.22 comes from the vibration at 231 cm⁻¹ (kinetic energy 62% Co, 25% O and 10% C), 0.16 from that at 159 cm⁻¹ (45% O, 36% Co and 13% C) and 0.15 from that at 144 cm⁻¹ (56% O, 20% C, 13% Co and 11% H). The polar vibrations' mean frequency, weighted by what each adds and taken over inverse squares, is 227 cm⁻¹.", "The lowest optical vibration's kinetic energy is 51% Co and 39% O, and the highest one's 93% H.", "The structure's symmetry forbids piezoelectricity.", "A comparison in PBEsol, with a U of 3.32 eV on Co, without dispersion forces, on the crystal relaxed again, gave no result. One of its runs stopped before its end. That relaxation, and any run in PBEsol with phonons or Berry phases, count in this record's times, but not in its values.", "The remaining notes are on the crystal's structure and ground state.", "The crystal's relaxation moved far from the starting structure.", "Its volume ends 13% smaller and its cell's b ends 13% shorter than in the measured structure from which it began. The calculation leaves out thermal and zero-point expansion."]}, "run_times": {"this_property": ["r²SCAN+U+rVV10 finite-difference Γ-point phonons with their ground state (34 atoms, 36 k-points, spin-polarised): 31 min on 16 vCPUs (Intel Xeon).", "r²SCAN+U+rVV10 single point with Berry-phase polarisation, 52 runs (34 atoms, 60 k-points, spin-polarised): 16 to 84 s each on 16 vCPUs, summing to 39 min.", "HSE06 single point (34 atoms, 12 k-points, spin-polarised): 69 s on 16 vCPUs (Intel Xeon).", "HSE06 DFPT permittivity and Born charges with their ground state (34 atoms, 12 k-points, further k-points of its own for the field's response, spin-polarised): 3.5 min on 32 vCPUs (Intel Xeon).", "PBEsol+U single point, 2 runs (34 atoms, 36 k-points, spin-polarised): 9 to 12 s each on 16 vCPUs (AMD EPYC).", "PBEsol+U search for the lowest filling of the orbitals (34 atoms, 12 k-points, spin-polarised, light settings): 51 s on 4 vCPUs (AMD EPYC).", "PBEsol+U relaxation, 3 runs (34 atoms, spin-polarised): from 11 s (24 k-points, 2 steps) to 46 s (36 k-points, 15 steps) on 16 vCPUs (AMD EPYC), summing to 89 s.", "PBEsol+U single point with band energies, 2 runs (34 atoms, 126 k-points, spin-polarised): 24 s (bands at 31 k-points) and 46 s (bands at 115 k-points) on 16 vCPUs (AMD EPYC).", "PBEsol+U DFPT Γ-point phonons, permittivity and Born charges with their ground state, unfinished (34 atoms, 24 k-points, spin-polarised): 78 min on 16 vCPUs (Intel Xeon).", "Together these used 42 vCPU-hours."]}}